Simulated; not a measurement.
{"fragment": "Si2H6", "formula": "Si2H6", "covered_by": "hfac*, 2 in the cell, or 1.3 a nm²", "abbreviations": {"hfac": "hexafluoroacetylacetonate, C5HO2F6"}, "face": "Rh(111)", "about": "Part of a network of reactions for the thermal atomic layer deposition of Rh on itself. The slab was cut from the crystal at rev-vdW-DF2's lattice (a = 3.811 Å), and is 6.6 Å thick, with its lowest 50% of atoms held. In rev-vdW-DF2's tests of this slab with Cl, CO and an adatom, a finer k-mesh than the energies' moved an energy of adsorption by up to 0.01 eV (0.6%), a wider cell (where the site was the same) by 0.04 eV (2.1%), and more held layers by 0.06 eV (3.0%), where the percentages are of those energies' mean size. The clean slab has no moment in rev-vdW-DF2, but r²SCAN+rVV10 has a magnetic state that is 3 meV an atom lower, which isn't used.", "method": "Plane-wave PAW DFT in our DFT code. rev-vdW-DF2 made the structures and vibrations, from starts that learned potentials proposed, and r²SCAN+rVV10, optB88-vdW and RPBE are single points on those structures. optB88-vdW is close kin to rev-vdW-DF2, so their agreement shows little. RPBE has no dispersion, so it binds large fragments too weakly, to the slab and to each other. A star marks what is adsorbed. Energies are electronic, with no zero-point energy unless they say so. PET-MAD ran with D3 dispersion. The slab is Rh100, with its lowest 50 atoms held, in a cell of 1.57 nm² by 27.5 Å, with a dipole correction. Its k-mesh is 2×2 shifted for structures and 3×3 for energies, which are extrapolated from a Gaussian smearing of 0.2 eV. Each energy had a search for lower electronic states. rev-vdW-DF2's also tested for a magnet, and the other methods have spin only where it found one. In a bond or a structure the slab's atoms are marked (s) and the layer's (l), and z is from the slab's highest atom under the layer alone. Atoms count as bonded within 1.22 times the sum of their covalent radii plus 0.1 Å, and hollows of different stacking aren't told apart. Wavenumbers are with the slab held still, so by the reduced mass the stretch of a bond to one of its atoms is too low, by up to about half where that atom is much the lighter. The layer is held still too, so the stretch of a heavy atom's bond to one of its light atoms can be several times too low. The layer's copies are spectators, and whatever the equation names is added to them. Every structure has that same count, which stay whole on the slab but are arranged anew, and its energy is taken against the layer alone, as its own search arranged it, which needn't be the lowest way. What is added can squeeze the spectators into the rest of a small cell, which can cost more than on a wide face at this coverage. Only a metal atom that is added, bare or in a complex, may bond to spectators, and not if one of its ligands is their like. Any other bond to one counts as another species, and so as another step. Whether such a layer would form, or last at a process's temperature, isn't tested here.", "the_layer_alone_in_rev-vdW-DF2": {"copies_by_their_bonds": {"C to 1 Rh (×3); O to 1 Rh; O to 2 Rh": 2}}, "known_errors": ["Against 9 binding energies of H, O and small molecules on Ru, Rh and Ir, derived from measurements, the mean absolute error was 0.33 eV (29% of the mean size) in rev-vdW-DF2, 0.49 (43%) in r²SCAN+rVV10, 0.33 (29%) in optB88-vdW and 0.29 (25%) in RPBE. In rev-vdW-DF2, all of them were too strong. RPBE's error is mostly that of NH₃ and two alkanes, which it binds too weakly or not at all. In rev-vdW-DF2, 7 differences between them of over 0.2 eV (0.61 on average) were 25% off, and 100% had the right sign. So rev-vdW-DF2 missed our pass mark (0.2 eV and 25%, with differences under 50% off and 85% right in sign). Trends between faces are barely tested. No measured case had a halogen, a precursor or a large ligand, or was on Mo or a compound.", "That check is of clean faces. Among spectators only two values were checked, water's binding among O on Ru and CO's barrier to burning among O on Rh (with 0.44 of a layer, against the measured 0.5), and the mean absolute error was 0.18 eV (20% of the mean size) in rev-vdW-DF2, 0.33 (37%) in r²SCAN+rVV10, 0.18 (21%) in optB88-vdW and 0.27 (30%) in RPBE. These are too few for a pass.", "A lower arrangement may exist. A fragment that is no step's reactant has seldom had such a start.", "Of 161 random states and tops on covered faces, a search twice as long from another seed found one lower by over 0.1 eV for 29 (18%), by 1.12 eV at most, and only a higher one for 25. It found one for 1 of the 2 that had none.", "In 14 random cases with no spin in the narrower cells, VASP's r²SCAN+rVV10 gave the saddles' heights over their two ends within 0.008 eV of this program's on average (1.0% of their mean size), and 0.04 eV at worst."], "search": "The learned potential PET-MAD relaxed 56 starts, and then 32 changes to the lowest. The starts brought the free molecule down onto the layer or into a hole in it, so a lower form may lie behind a barrier. Some were set aside, as it broke up (45 starts); it bonded to a spectator (1 start). Another learned potential relaxed the lowest again. DFT relaxed 4 of the proposed structures.", "reaction": "Si2H6(g) → Si2H6*", "its_energy_eV": {"covered": {"rev-vdW-DF2": -0.22, "r²SCAN+rVV10": -0.26, "optB88-vdW": -0.32, "RPBE": 0.12, "range": "0.44 eV, 191% of their mean size (0.10 eV without RPBE)", "signs": "differ, but only by RPBE's"}}, "in_rev-vdW-DF2": {"bonded": "it lies clear of the slab", "bonds_to_the_slab_Å": "none, and the nearest contact is 5.18 Å", "own_bonds_Å": {"Si1–H2": 1.49, "Si1–H3": 1.49, "Si1–H4": 1.49, "Si1–Si5": 2.35, "Si5–H6": 1.49, "Si5–H7": 1.49, "Si5–H8": 1.49}, "bader_charge_e": 0.03, "bader_charges_e": {"Si1": 1.94, "H2": -0.64, "H3": -0.64, "H4": -0.65, "Si5": 1.95, "H6": -0.64, "H7": -0.65, "H8": -0.64}, "work_function_eV": {"the_layer_alone": 5.93, "with_it": 5.93}, "wavenumbers_cm-1": "35 43 50 56 75 117 176 369 379 420 611 614 819 892 914 914 929 930 2147 2155 2157 2159 2167 2168", "to_the_nearest_spectators_Å": ["Si1–F(l) 3.34", "Si5–F(l) 3.43"], "structure_Å": "Si1 0.00 0.00 6.13; H2 -0.12 -0.93 4.97; H3 -0.97 1.12 5.95; H4 -0.37 -0.75 7.37; Si5 2.19 0.83 6.31; H6 3.13 -0.27 6.69; H7 2.24 1.88 7.37; H8 2.64 1.42 5.02; F(l) 0.32 1.31 3.07; F(l) 2.67 -1.68 4.02"}, "notes": ["On the clean face it relaxed to 2 SiH* + 4 H*.", "Some of the clean face's values are from a cell of another width."], "doubts": ["Some of these results are doubtful; see the notes after them."], "notes_on_the_results": {"doubts": ["On PET-MAD 46 of 56 starts of Si2H6* broke up, so it may split where it reaches the slab, as most of those starts put it in a ready hole in the layer. Its state is only the lowest that stayed whole."]}, "run_times": ["a search for a fragment's layers with the learned potential PET-MAD (184 atoms): 4,902 s on 16 vCPUs (AMD EPYC).", "anneals by molecular dynamics, and relaxations with a learned potential, and not DFT (128 atoms): 99 s on one shared H100.", "relaxations with a learned potential, and not DFT, 2 runs (128 to 136 atoms): 2 to 5 s each on one shared H100.", "rev-vdW-DF2 relaxation of a slab in our DFT code, 8 runs (128 to 136 atoms): 282 to 1,865 s each on 16 vCPUs (AMD EPYC, Intel Xeon).", "rev-vdW-DF2 single point on a slab in our DFT code, with a search for lower electronic states, 2 runs (128 atoms): 351 to 1,895 s each on 16 vCPUs (AMD EPYC, Intel Xeon).", "a search for a fragment's poses with the learned potential PET-MAD (108 atoms): 312 s on 16 vCPUs (AMD EPYC).", "a search for a fragment's poses among spectators with the learned potential PET-MAD (136 atoms): 940 s on 16 vCPUs (Intel Xeon).", "r²SCAN+rVV10 single point on a slab in our DFT code, with a search for lower electronic states, 2 runs (128 to 136 atoms): 600 to 606 s each on 16 vCPUs (AMD EPYC).", "optB88-vdW single point on a slab in our DFT code, with a search for lower electronic states, 2 runs (128 to 136 atoms): 137 to 187 s each on 16 vCPUs (AMD EPYC).", "RPBE single point on a slab in our DFT code, with a search for lower electronic states, 2 runs (128 to 136 atoms): 195 to 597 s each on 16 vCPUs (AMD EPYC, Intel Xeon).", "a run of our DFT code that needed more memory (136 atoms): 388 s on 16 vCPUs (AMD EPYC).", "rev-vdW-DF2 single point on a slab in our DFT code, with a search for lower electronic states (136 atoms): 576 s on 32 vCPUs (AMD EPYC).", "rev-vdW-DF2 force constants of an adsorbate by finite differences in our DFT code, 2 runs (136 atoms): 887 to 1,104 s each on 16 vCPUs (AMD EPYC)."]}